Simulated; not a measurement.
{"formula": "CaZnGe2O6", "space_group": "C2/c", "property": "Seebeck coefficient against doping and temperature", "of": {"carriers": "holes"}, "method": {"name": "Boltzmann equation at a constant relaxation time, on HSE06's bands with spin–orbit coupling", "program": "The DFT code and BoltzTraP2 26.3.1", "known_error": "In our only tests with gaps over 1 eV in r²SCAN, on three oxides and TiCoSb, whose gaps reach 2.2 eV, it fell short of all 14 measured coefficients, typically by a third. Our tests had bands that were fitted to HSE06's levels at fewer k-points."}, "notes": ["Each mass is that of one parabolic band with as many holes and the same conductivity or Seebeck coefficient.", "The values without an axis are for grains of all orientations side by side. In so low a symmetry the axes are the conductivity's principal ones, which are found anew at each doping and temperature.", "While one sign of carrier conducts, the coefficient depends on how the relaxation time changes with energy, and not on its length. The second set of values has scattering in proportion to the density of states, which in doped crystals missed measurements by more, nearly always falling short, and sometimes had the wrong sign.", "Doping only moves the Fermi level in the static crystal's bands, which is crude at 10²¹ per cm³. Phonon drag and polarons are left out, and whether the crystal can be so doped or so heated isn't calculated.", "The remaining notes are on the crystal's structure and ground state.", "The gap in r²SCAN is typically 20 to 30% too narrow, by our tests."], "caution": "Some of these results are doubtful; see the notes after them.", "structure": {"cell": {"a": 10.173, "b": 8.958, "c": 5.434, "beta": 105.26}, "sites": [["Ca", "4e", 0, 0.1956, 0.25], ["Zn", "4e", 0, 0.5916, 0.25], ["Ge", "8f", 0.2157, 0.0986, 0.7732], ["O", "8f", 0.1085, 0.4076, 0.1343], ["O", "8f", 0.1372, 0.2631, 0.6564], ["O", "8f", 0.1413, 0.0294, 0.0153]], "relaxed_in": "r²SCAN", "starting_structure": "a measured one from the Crystallography Open Database"}, "values": {"net_doping_per_cm3": [1e+18, 1e+19, 1e+20, 1e+21], "seebeck_coefficient_microvolt_per_K": {"300 K": [695, 496, 300, 119], "600 K": [781, 582, 385, 193], "900 K": [826, 628, 430, 234]}, "seebeck_coefficient_with_scattering_by_density_of_states_microvolt_per_K": {"300 K": [652, 454, 256, 63], "600 K": [729, 531, 333, 140], "900 K": [785, 586, 388, 196]}, "seebeck_coefficient_by_axis_microvolt_per_K": {"best conducting": {"300 K": [682, 484, 287, 103], "600 K": [767, 569, 372, 182], "900 K": [814, 616, 418, 223]}, "second": {"300 K": [719, 521, 325, 142], "600 K": [800, 602, 404, 210], "900 K": [846, 647, 449, 254]}, "third": {"300 K": [719, 521, 325, 148], "600 K": [800, 602, 404, 206], "900 K": [836, 638, 439, 242]}}, "conductivity_over_relaxation_time_1e18_per_ohm_m_s": {"300 K": [0.0081, 0.081, 0.8, 6.6], "600 K": [0.0051, 0.051, 0.5, 4.4], "900 K": [0.0037, 0.037, 0.36, 3.4]}, "conductivity_over_relaxation_time_by_axis_1e18_per_ohm_m_s": {"best conducting": {"300 K": [0.016, 0.16, 1.6, 12], "600 K": [0.0091, 0.091, 0.9, 7.7], "900 K": [0.0062, 0.062, 0.61, 5.6]}, "second": {"300 K": [0.0045, 0.045, 0.45, 4.3], "600 K": [0.0034, 0.034, 0.33, 3.1], "900 K": [0.0026, 0.026, 0.26, 2.5]}, "third": {"300 K": [0.0036, 0.036, 0.36, 3.3], "600 K": [0.0028, 0.028, 0.28, 2.5], "900 K": [0.0021, 0.021, 0.21, 2.0]}}, "fermi_level_below_the_valence_band_top_eV": {"300 K": [-0.15, -0.09, -0.03, 0.05], "600 K": [-0.37, -0.25, -0.13, 0.0], "900 K": [-0.6, -0.43, -0.25, -0.06]}, "conductivity_mass_in_electron_masses": {"300 K": [3.5, 3.5, 3.5, 4.3], "600 K": [5.5, 5.5, 5.6, 6.3], "900 K": [7.7, 7.7, 7.8, 8.4]}, "seebeck_mass_in_electron_masses": {"300 K": [4.8, 4.8, 4.7, 4.5], "600 K": [4.6, 4.6, 4.6, 4.5], "900 K": [4.4, 4.4, 4.4, 4.3]}, "highest_power_factor_over_relaxation_time_1e10_W_per_m_K2_s": {"300 K": 10, "600 K": 17, "900 K": 18}, "doping_at_that_power_factor_per_cm3": {"300 K": 5e+20, "600 K": 1e+21, "900 K": 1e+21}, "seebeck_coefficient_at_that_power_factor_microvolt_per_K": {"300 K": 171, "600 K": 193, "900 K": 234}, "gap_of_these_bands_eV": 4.5}, "ground_state": {"method": "r²SCAN", "program": "dft", "energy_above_hull_meV_per_atom": 10, "magnetic_order": "none"}, "notes_on_the_results": {"notes": ["HSE06's levels were calculated at every k-point. A rough fit to them, from r²SCAN's bands, served only to choose the first of those k-points.", "The bands have a gap of 4.50 eV, against a gap of 3.29 eV in r²SCAN with spin–orbit coupling.", "Within 0.3 eV of their top, the valence bands have maxima at the zone-boundary point k = (1, 0, 0) (one valley), at the zone-boundary point k = (1, 0, 0) (one valley, 0.11 eV lower) and at the zone-boundary point k = (0, 0, 0.5) (one valley, 0.15 eV lower). Here k is in the reciprocal axes of the conventional cell. Valleys with a barrier of under 15 meV between them count as one. Where two bands cross, the interpolation can make the crossing look like a valley.", "The sums count the calculated bands' states within 1.2 eV of the band edges, with BoltzTraP2's limit on the Fermi function's argument (fd._FD_XMAX) set to 60. For the second set, our script finds the mean squared velocity at each energy in bins of 0.005 meV, on up to eight randomly shifted k-meshes.", "BoltzTraP2 interpolated the bands from 189 k-points that symmetry leaves distinct, and misses further points near the edges by about 1 meV. As a check, the sums were repeated with those further points in the interpolation, with other random shifts. That changes the given tables of Seebeck coefficients and conductivities by 1% or less, with a coefficient's size taken as at least 86 μV/K and at most 500.", "The highest power factor is sought among the dopings of 10¹⁷ to 10²¹ per cm³ that give the coefficient the carriers' own sign, and leave the Fermi level within 0.5 eV of the gap. At 600 and 900 K it is still rising at one of those limits."]}, "run_times": {"this_property": ["r²SCAN+SOC single point with band energies, 6 runs (20 atoms, 45 k-points): from 15 s (bands at 8 k-points) to 47 s (bands at 74 k-points) on 16 vCPUs (AMD EPYC), summing to 3.2 min.", "Gaussian-process model of a hybrid's correction to the bands, 4 runs: 1 to 2 s each on 4 vCPUs (AMD EPYC), summing to 7 s.", "HSE06+SOC single point with band energies, 9 runs (20 atoms, 18 k-points, light settings): from 2.3 min (bands at 9 k-points) to 16 min (bands at 55 k-points) on 16 vCPUs, summing to 72 min.", "BoltzTraP2, band interpolation and Boltzmann transport, 2 runs (20 atoms, 11 bands): 21 s (189 irreducible k-points) and 22 s (229 irreducible k-points) on 4 vCPUs (AMD EPYC).", "BoltzTraP2, band interpolation and search for valleys (20 atoms, 11 bands, 189 irreducible k-points): 4 s on 4 vCPUs (AMD EPYC).", "Together these used 20 vCPU-hours."]}}